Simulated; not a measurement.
{"material": "amorphous Si₈₃Zr₁₇ oxide", "family": "silicate glasses and oxynitrides", "design": {"base": "Si", "second": "Zr", "second_percent": 17, "third": null, "third_percent": 0, "fourth": null, "fourth_percent": 0, "nitrogen": 0}, "nominal_atomic_percent": {"O": 66.67, "Si": 27.67, "Zr": 5.67}, "method": "One cell of this glass, which learned potentials quenched from the melt and DFT then relaxed. One cell's values scatter about the glass's. Springs kept the hot anions from pairing. So fast a quench leaves more disorder than a real glass has, and the composition may really crystallise or unmix. VASP then calculated the cells in r²SCAN+rVV10 at one k-point, without spin. A cell counts as relaxed if no force is over 0.15 eV/Å. A learned potential proposes how the ions follow a strain or a field, and directions in which it slides are pinned. That can leave one cell's modulus a fifth too high. The moduli are Voigt's averages, an upper bound. Neighbours are counted within 1.32 times the cation's usual distance to its three nearest anions, and their means are over the cations. The mean bond length averages each kind of bond's median. The formation energy is from the elements' crystals and molecules, whose runs had their own cutoff and k-meshes, with no correction. The electrons' responses are plain r²SCAN's. The spectrum is of independent electrons on a finer mesh, with the empty bands raised by HSE06's shift. Tauc's line is fitted where α is 30,000 to 200,000 per cm, and no gap is given where it ends well below the cells' lowest transitions. The index is at 633 nm, from ε∞ in a finite field, with that spectrum's dispersion.", "check_against_measurements": {"summary": "Against measurements on dense films and bulk glasses of oxides and oxynitrides, this method's mean error, and its root-mean-square error in a change, were: density 1% low and 5% (45 cases); Young's modulus 18% low and 21% (29 cases); index 1% high and 3% (34 cases); dielectric constant κ 3% low and 37% (76 cases); Tauc gap 13% low and 23% (31 cases, and 1 with no value). Over amorphous materials of all sorts, they were 1% high and 2% for 50 bond lengths, and 1% high and 13% for 53 coordination numbers. No formation energy or thermal conductivity was compared.", "properties": {"density": {"bar": "met", "least_change_taken_as_resolved": "12%"}, "Young's modulus": {"bar": "missed, with an error in a change of 21% (23% among films), against a bar of 11% and 64% for predicting no change", "least_change_taken_as_resolved": "26%"}, "refractive index": {"bar": "missed, with an error in a change of 4.1% among films, against a bar of 3.5% and 19% for predicting no change", "least_change_taken_as_resolved": "7%"}, "dielectric constant κ": {"bar": "missed, with an error in a change of 37% (45% among films), against a bar of 15% and 90% for predicting no change", "least_change_taken_as_resolved": "57%"}, "Tauc gap": {"bar": "missed, with an error in a change of 23%, against a bar of 9% and 39% for predicting no change", "least_change_taken_as_resolved": "26%"}, "mean bond length": {"bar": "missed, with an error in a change of 2.7% among films, against a bar of 2% and 22% for predicting no change", "least_change_taken_as_resolved": "4%"}, "mean coordination number": {"bar": "missed, with an error in a change of 13% (15% among films), against a bar of 10% and 69% for predicting no change", "least_change_taken_as_resolved": "17%"}}}, "atoms_in_the_cell": {"O": 66, "Si": 28, "Zr": 5}, "density_g_per_cm3": 2.487, "youngs_modulus_gpa": 63.045, "mean_coordination": 4.182, "mean_bond_length_angstrom": 1.695, "formation_energy_ev_per_atom": -3.052, "bulk_modulus_gpa": 36.128, "shear_modulus_gpa": 26.07, "failures": [], "structure_from_the_learned_potential": {"cubic_cell_side_angstrom": 11.532, "positions_angstrom": {"O": [[9.861, 0.272, 7.336], [1.3, 0.476, 6.163], [9.599, 7.613, 1.399], [11.313, 4.764, 8.513], [6.93, 2.871, 6.043], [0.349, 2.144, 10.485], [0.335, 9.003, 0.942], [11.075, 10.23, 9.154], [7.438, 6.084, 2.165], [9.527, 0.513, 10.04], [11.24, 8.251, 3.35], [4.357, 3.536, 6.487], [8.355, 2.99, 0.785], [5.113, 7.979, 1.296], [6.831, 4.277, 10.533], [4.245, 3.057, 2.173], [9.359, 3.626, 9.952], [3.416, 5.882, 5.305], [3.107, 7.671, 3.159], [3.057, 8.48, 5.622], [8.998, 5.385, 0.226], [7.984, 7.442, 4.57], [5.67, 4.42, 4.351], [9.8, 10.075, 2.218], [4.229, 7.978, 7.895], [3.402, 1.459, 7.64], [1.795, 9.36, 10.376], [1.617, 11.41, 8.689], [8.901, 4.055, 7.489], [7.028, 0.885, 0.208], [6.792, 7.181, 8.114], [2.578, 7.626, 0.633], [8.886, 0.911, 2.21], [11.424, 0.455, 1.544], [4.501, 0.427, 2.236], [10.269, 6.076, 4.553], [4.062, 5.685, 1.845], [6.918, 11.064, 9.478], [0.111, 2.375, 7.599], [4.92, 1.916, 4.469], [6.613, 2.033, 2.519], [8.739, 8.752, 8.818], [9.057, 6.093, 9.144], [1.656, 8.853, 7.869], [2.644, 1.229, 0.596], [1.134, 6.623, 4.862], [5.276, 7.459, 4.461], [2.362, 3.715, 8.409], [1.205, 4.43, 6.297], [5.353, 8.257, 10.172], [8.111, 5.059, 5.306], [4.963, 5.801, 9.335], [0.004, 3.174, 2.245], [4.686, 11.416, 11.127], [1.877, 4.267, 3.843], [2.059, 4.092, 1.204], [2.818, 10.193, 1.107], [9.565, 2.659, 5.431], [0.337, 5.847, 2.458], [4.293, 4.16, 11.291], [3.467, 10.509, 7.11], [9.201, 7.061, 6.845], [10.616, 0.276, 4.096], [7.384, 7.406, 11.494], [4.906, 3.201, 9.002], [6.642, 9.863, 0.288]], "Si": [[5.293, 4.377, 10.043], [5.347, 7.306, 8.862], [3.751, 3.003, 7.89], [1.947, 5.247, 5.138], [8.418, 7.297, 8.262], [10.209, 0.073, 2.542], [8.377, 6.645, 0.99], [3.712, 4.229, 1.24], [10.616, 8.739, 1.932], [6.105, 8.368, 0.07], [2.452, 0.234, 7.26], [5.469, 3.187, 5.349], [5.054, 1.83, 2.852], [0.87, 3.825, 7.755], [3.675, 0.036, 0.872], [6.302, 11.21, 10.972], [9.7, 4.658, 8.749], [8.336, 4.058, 11.138], [8.394, 3.573, 6.037], [3.719, 7.271, 1.719], [7.73, 1.662, 1.422], [1.858, 9.072, 0.423], [3.696, 7.375, 4.654], [1.009, 4.378, 2.477], [1.09, 9.839, 9.027], [8.967, 6.501, 5.369], [11.503, 6.741, 3.773], [3.137, 8.921, 7.153]], "Zr": [[10.858, 1.147, 5.831], [6.6, 6.121, 3.925], [11.209, 0.942, 9.13], [0.849, 1.983, 0.817], [8.798, 10.724, 8.83]]}}, "structure_relaxed_by_dft": {"cubic_cell_side_angstrom": 11.534, "positions_angstrom": {"O": [[9.863, 0.28, 7.322], [1.306, 0.475, 6.176], [9.614, 7.604, 1.421], [11.327, 4.778, 8.492], [6.936, 2.864, 6.057], [0.35, 2.145, 10.472], [0.365, 8.986, 0.989], [11.045, 10.224, 9.167], [7.45, 6.034, 2.126], [9.507, 0.515, 10.022], [11.219, 8.272, 3.393], [4.362, 3.518, 6.501], [8.369, 3.007, 0.774], [5.146, 7.985, 1.329], [6.859, 4.292, 10.51], [4.204, 3.059, 2.225], [9.38, 3.627, 9.935], [3.415, 5.878, 5.333], [3.107, 7.652, 3.174], [3.06, 8.47, 5.639], [9.034, 5.399, 0.193], [7.975, 7.421, 4.507], [5.656, 4.412, 4.36], [9.802, 10.085, 2.194], [4.206, 7.956, 7.922], [3.396, 1.45, 7.671], [1.768, 9.363, 10.392], [1.591, 11.4, 8.697], [8.911, 4.061, 7.476], [7.034, 0.899, 0.198], [6.768, 7.151, 8.14], [2.618, 7.63, 0.634], [8.875, 0.923, 2.21], [11.419, 0.482, 1.53], [4.506, 0.439, 2.229], [10.266, 6.069, 4.548], [4.104, 5.689, 1.863], [6.902, 11.084, 9.467], [0.103, 2.376, 7.607], [4.943, 1.896, 4.483], [6.602, 2.075, 2.494], [8.709, 8.756, 8.801], [9.069, 6.1, 9.127], [1.632, 8.845, 7.876], [2.638, 1.245, 0.597], [1.127, 6.619, 4.89], [5.285, 7.443, 4.472], [2.366, 3.719, 8.409], [1.212, 4.381, 6.27], [5.342, 8.241, 10.202], [8.105, 5.045, 5.279], [4.933, 5.786, 9.367], [0.007, 3.219, 2.228], [4.683, 11.44, 11.123], [1.904, 4.3, 3.814], [2.076, 4.139, 1.187], [2.831, 10.201, 1.1], [9.572, 2.656, 5.422], [0.359, 5.897, 2.458], [4.352, 4.123, 11.335], [3.46, 10.494, 7.141], [9.146, 7.058, 6.821], [10.619, 0.27, 4.084], [7.409, 7.426, 11.501], [4.912, 3.189, 9.019], [6.634, 9.881, 0.284]], "Si": [[5.307, 4.366, 10.059], [5.325, 7.289, 8.89], [3.756, 2.993, 7.908], [1.95, 5.242, 5.14], [8.395, 7.293, 8.255], [10.203, 0.082, 2.525], [8.4, 6.641, 0.979], [3.73, 4.232, 1.263], [10.624, 8.74, 1.953], [6.119, 8.375, 0.082], [2.45, 0.223, 7.283], [5.475, 3.177, 5.362], [5.053, 1.835, 2.861], [0.876, 3.818, 7.747], [3.675, 0.05, 0.868], [6.299, 11.229, 10.967], [9.713, 4.665, 8.733], [8.359, 4.067, 11.122], [8.399, 3.574, 6.027], [3.746, 7.274, 1.736], [7.729, 1.683, 1.412], [1.873, 9.068, 0.433], [3.704, 7.367, 4.672], [1.021, 4.422, 2.457], [1.059, 9.826, 9.039], [8.949, 6.495, 5.341], [11.504, 6.758, 3.794], [3.122, 8.905, 7.173]], "Zr": [[10.872, 1.143, 5.82], [6.588, 6.097, 3.882], [11.196, 0.939, 9.128], [0.847, 2.012, 0.809], [8.774, 10.735, 8.796]]}}, "run_times": ["melt and quench on the learned potential PET-MAD-S 1.6 (with VASP's single points, to correct its pressure), 6 runs (99 to 102 atoms): 6,848 to 8,548 s each on 4 vCPUs (AMD EPYC).", "r²SCAN+rVV10 relaxation in VASP, 6 runs (99 to 102 atoms): 259 to 1,276 s each on 16 vCPUs (AMD EPYC, Intel Xeon).", "r²SCAN response to a field in VASP, 4 runs (99 to 102 atoms): 1,047 to 2,919 s each on 16 vCPUs (AMD EPYC, Intel Xeon).", "r²SCAN+rVV10 force constants in VASP, 4 runs (99 to 102 atoms): 476 to 983 s each on 16 vCPUs (AMD EPYC, Intel Xeon).", "r²SCAN+rVV10 elastic constants in VASP, 6 runs (99 to 102 atoms): 729 to 1,472 s each on 16 vCPUs (AMD EPYC, Intel Xeon).", "HSE06 levels in VASP, 4 runs (99 to 102 atoms): 172 to 222 s each on 16 vCPUs (AMD EPYC, Intel Xeon).", "r²SCAN optical spectrum in VASP, 4 runs (99 to 102 atoms): 531 to 1,055 s each on 16 vCPUs (AMD EPYC, Intel Xeon).", "r²SCAN response to a field in VASP (again, by damped steps, as the Born charges had missed their sum rule), 2 runs (99 to 102 atoms): 1,620 to 2,427 s each on 16 vCPUs (AMD EPYC, Intel Xeon)."]}